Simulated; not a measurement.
{"formula": "C10H8Cl2CoN2", "space_group": "P-1", "property": "refractive index and optical absorption", "method": {"name": "r²SCAN+rVV10 by independent particles, moved to HSE06's gap, without excitons, local fields, phonons or spin–orbit coupling", "program": "dft", "known_error": "We have no test on magnets, and in our tests on 54 other crystals with direct gaps over 1.2 eV, it missed the refractive index measured below the gap by 3% on average."}, "notes": ["In a magnet one shift for all transitions is crude, and those within an ion's own shell, which colour many such crystals, are missing.", "The onsets share the error of HSE06's gap. In our tests on 44 magnetic insulators of 3d metals, HSE06 missed the measured gap, mostly an edge of absorption, by 0.7 eV on average, and was usually too wide.", "Coordinates of k are in the reciprocal axes of the conventional cell.", "The remaining notes are on the crystal's structure and ground state.", "Without a U, the gap in r²SCAN+rVV10 of a compound with moments on an open d shell can be several times too narrow.", "r²SCAN+rVV10 can choose the wrong magnetic order, or give one to a crystal that really has none."], "caution": "The crystal's structure or ground state is in some doubt; see the notes after the results.", "structure": {"cell": {"a": 8.054, "b": 8.183, "c": 8.552, "alpha": 108.76, "beta": 107.41, "gamma": 91.36}, "sites": [["N", "2i", 0.1701, 0.4383, 0.1877], ["N", "2i", 0.2462, 0.2851, 0.9057], ["H", "2i", 0.1029, 0.4128, 0.3927], ["H", "2i", 0.1192, 0.7331, 0.5426], ["H", "2i", 0.1899, 0.9347, 0.3961], ["H", "2i", 0.2557, 0.812, 0.1223], ["H", "2i", 0.2834, 0.0555, 0.7379], ["H", "2i", 0.3254, 0.6897, 0.9001], ["H", "2i", 0.3854, 0.1978, 0.5577], ["H", "2i", 0.409, 0.5233, 0.6464], ["Co", "2i", 0.1719, 0.1757, 0.0639], ["C", "2i", 0.1361, 0.5061, 0.3376], ["C", "2i", 0.1437, 0.6836, 0.419], ["C", "2i", 0.1848, 0.7951, 0.3392], ["C", "2i", 0.2131, 0.5464, 0.1115], ["C", "2i", 0.2196, 0.726, 0.1834], ["C", "2i", 0.2574, 0.4601, 0.9529], ["C", "2i", 0.291, 0.195, 0.7669], ["C", "2i", 0.3142, 0.5491, 0.8602], ["C", "2i", 0.3481, 0.2745, 0.6682], ["C", "2i", 0.3602, 0.4547, 0.7165], ["Cl", "2i", 0.0532, 0.9026, 0.8323], ["Cl", "2i", 0.4305, 0.1426, 0.2423]], "relaxed_in": "r²SCAN+rVV10", "starting_structure": "a measured one from the Crystallography Open Database"}, "values": {"refractive_index_at_long_wavelengths": 1.83, "electronic_permittivity": 3.36, "refractive_index_at_589_nm": 1.89, "refractive_index_at_589_nm_by_polarisation": {"at 35° from a": 1.63, "at 13° from b": 1.96, "at 31° from c": 2.05}, "birefringence_at_long_wavelengths": 0.379, "birefringence_at_589_nm": 0.425, "abbe_number": 20, "onset_of_direct_absorption_at_1_per_μm_eV": 3.25, "onset_above_band_gap_eV": 0.0, "onset_of_direct_absorption_at_10_per_μm_eV": 4.63, "direct_absorption_at_589_nm_per_μm": 0, "efficiency_of_an_ideal_solar_cell_0.5_μm_thick_by_direct_absorption_percent": 2.4}, "ground_state": {"method": "r²SCAN+rVV10", "program": "dft", "energy_above_hull_meV_per_atom": 216, "magnetic_order": "ferromagnetic", "kind_of_order_is_decided_in_this_method": false}, "notes_on_the_results": {"notes": ["Every transition is moved up by 1.62 eV, which makes the least direct gap 3.25 eV, as in HSE06. That is also its band gap.", "The transition across r²SCAN+rVV10's least direct gap, at the zone-boundary point k = (0.5, 0, 0), is weak: its Kane energy 2|p|²/m is 0.09 eV, as a mean over polarisations. The first transition at that point whose mean Kane energy is 1 eV or more lies 1.58 eV higher.", "Some polarisation reaches 1 per μm at 3.25 eV, and at 3.37 eV all of them do, a spread of 0.12 eV. The first polarisation lies at 20° from b and the last at 53° from a, 84° apart.", "Up to 10 eV, the mean ε₂, smoothed by 0.1 eV, has peaks of 0.41 at 3.4 eV, 4.7 at 5.4 eV and 3.0 at 7.1 eV.", "The remaining notes are on the crystal's structure and ground state.", "The magnetic order is undecided, since the lowest states are too close to rank with confidence.", "The gap depends on the order: in r²SCAN+rVV10 and on the same k-points, another state, with opposed spins and no net moment, has a gap that is 0.05 eV wider."]}, "run_times": {"this_property": ["HSE06 single point with band energies (46 atoms, 18 k-points, bands at 6 k-points, spin-polarised): 1.8 min on 32 vCPUs (Intel Xeon).", "r²SCAN+rVV10 single point with independent-particle optics (46 atoms, 120 k-points, 60-point k-mesh for the optics, 220 bands, k·p interpolation between the k-points, spin-polarised): 1.9 min on 16 vCPUs (AMD EPYC).", "r²SCAN+rVV10 single point with independent-particle optics (46 atoms, 120 k-points, 1 k-point for the optics, 71 empty bands, spin-polarised): 2.3 min on 16 vCPUs (AMD EPYC).", "Together these used 2.1 vCPU-hours."]}}